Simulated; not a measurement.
{"formula": "Sr2EuSe3", "space_group": "P-3m1", "property": "band gap", "method": {"name": "HSE06, without phonons or spin–orbit coupling", "program": "our DFT code", "known_error": "In our tests on three rock-salt chalcogenides of divalent europium, HSE06's gap was 1 to 1.5 eV narrower than the measured one, and we have no test on its other compounds."}, "notes": ["The least direct gap is taken within one spin.", "With divalent europium this gap depends on the code: VASP's is usually about 0.3 eV narrower than our DFT code's.", "HSE06 with spin–orbit coupling isn't set up here for magnets.", "The remaining notes are on the crystal's structure and ground state.", "r²SCAN can make the volume of a compound of divalent Eu 5% too small."], "caution": "The crystal's structure or ground state is in some doubt; see the notes after the results.", "values": {"band_gap_eV": 1.47, "gap_type": "indirect", "valence_top_at": "Γ", "conduction_bottom_at": "M", "least_direct_gap_eV": 1.62, "least_direct_gap_at": "M", "band_gap_with_spin_orbit_eV": null}, "structure": {"cell": {"a": 4.378, "c": 10.739}, "sites": [["Sr", "2d", "1/3", "2/3", 0.3315], ["Eu", "1a", 0, 0, 0], ["Se", "1b", 0, 0, 0.5], ["Se", "2d", "1/3", "2/3", 0.8379]], "relaxed_in": "r²SCAN+rVV10", "starting_structure": "a calculated one from the Open Quantum Materials Database"}, "ground_state": {"method": "r²SCAN+rVV10", "program": "our DFT code", "energy_above_hull_meV_per_atom": 8, "band_gap_eV": 0.0, "magnetic_order": "ferromagnetic", "kind_of_order_is_decided_in_this_method": false}, "notes_on_the_results": {"notes": ["Both edges belong to the majority spin.", "The structure was relaxed as a metal's, since r²SCAN+rVV10 leaves it no gap.", "The remaining notes are on the crystal's structure and ground state.", "The magnetic order is undecided, since the lowest states are too close to rank with confidence.", "r²SCAN puts europium's filled 4f states too high, which often closes a gap, and then makes its magnetic order unreliable. In that functional the crystal's electrons nearly fill whole bands, so the real one may well be a semiconductor.", "r²SCAN+rVV10 can choose the wrong magnetic order in a metal."]}, "run_times": {"this_property": ["Our DFT code, HSE06 single point (6 atoms, 72 k-points, spin-polarised): 76 s on 16 vCPUs (Intel Xeon)."]}}